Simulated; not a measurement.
{"formula": "CsIrO4", "space_group": "C2/c", "property": "refractive index and optical absorption", "method": {"name": "r²SCAN by independent particles, moved to HSE06's gap, without excitons, local fields, phonons or spin–orbit coupling", "program": "dft", "known_error": "In our tests on 54 crystals with direct gaps over 1.2 eV, it missed the refractive index measured below the gap by 3% on average, while Abbe numbers were about a quarter too high, and absorption near the edge was often only half the measured."}, "notes": ["The onsets share the error of HSE06's gap. We have no test on such crystals, and in our tests on nine compounds of Pd, Pt or Ir without moments, none an oxide, fluoride or chloride, HSE06 missed the measured gap by 0.3 eV on average, either way.", "Coordinates of k are in the reciprocal axes of the conventional cell."], "caution": "Some of these results are doubtful; see the notes after them.", "values": {"refractive_index_at_long_wavelengths": 2.12, "electronic_permittivity": 4.51, "refractive_index_at_589_nm": 2.27, "refractive_index_at_589_nm_by_polarisation": {"along b": 2.02, "along c": 2.27, "perpendicular to the bc plane": 2.49}, "birefringence_at_long_wavelengths": 0.396, "birefringence_at_589_nm": 0.469, "abbe_number": null, "onset_of_direct_absorption_at_1_per_μm_eV": 2.02, "onset_above_band_gap_eV": 0.14, "onset_of_direct_absorption_at_10_per_μm_eV": 3.12, "direct_absorption_at_589_nm_per_μm": 2.0, "efficiency_of_an_ideal_solar_cell_0.5_μm_thick_by_direct_absorption_percent": 16.0}, "structure": {"cell": {"a": 6.848, "b": 11.673, "c": 6.22, "beta": 105.41}, "sites": [["Cs", "4e", 0, 0.1715, 0.25], ["Ir", "4e", 0, 0.4993, 0.25], ["O", "8f", 0.0025, 0.3923, 0.5284], ["O", "8f", 0.2569, 0.4633, 0.3243]], "relaxed_in": "r²SCAN", "starting_structure": "a calculated one from the Alexandria database"}, "ground_state": {"method": "r²SCAN", "program": "dft", "energy_above_hull_meV_per_atom": 19, "magnetic_order": "none"}, "notes_on_the_results": {"notes": ["Every transition is moved up by 1.12 eV, which makes the least direct gap 1.91 eV, as in HSE06. The band gap in HSE06 is 1.88 eV, and without phonons nothing is absorbed between the two.", "The transition across r²SCAN's least direct gap, at a point near k = (0.14, 0.04, 0.37), is forbidden or nearly so: its Kane energy 2|p|²/m is under 0.01 eV. The first transition at that point whose mean Kane energy is 1 eV or more lies 2.56 eV higher.", "Some polarisation reaches 1 per μm at 2.00 eV, and at 3.23 eV all of them do, a spread of 1.22 eV. The first polarisation lies at 3° from a and the last along b, 90° apart. In between, the strongest absorption falls back to 0.99 per μm, at 2.60 eV.", "Up to 9 eV, the mean ε₂, smoothed by 0.1 eV, has 8 peaks, of which the lowest in energy and the most prominent are 0.31 at 2.1 eV, 4.2 at 3.7 eV, 7.6 at 4.5 eV and 4.4 at 6.1 eV.", "Light of 589 nm lies above the direct gap, so the index there is the real part of a complex one, which we haven't tested and which can change fast with the wavelength. The mean index rises by 0.1263 from 656 to 486 nm, for an Abbe number of 10.0, which doesn't count, since the crystal absorbs at or near those wavelengths.", "Sunlight (AM1.5G) offers 17.4 mA/cm² above the band gap of 1.88 eV, of which a film 500 nm thick on a mirror, with no reflection at its front, absorbs 11.1. With only the radiative loss of a perfect absorber with that gap, a film's efficiency would be 16.0%. That is as uncertain as the absorption near the edge.", "The shift exceeds the gap that it corrects, so the strength of the absorption near the edge is uncertain. If p, d or f levels of Ir form a band edge, spin–orbit coupling mixes them, which can brighten a weak or forbidden transition, though not one that parity forbids, and can shrink the spread between polarisations.", "Spin–orbit coupling, which is left out, widens the band gap by 0.05 eV, but hardly changes the least direct one.", "The remaining notes are on the crystal's structure and ground state.", "In our tests on compounds of Rh, Ir, Pd, Pt or Au with oxygen or a halogen, so narrow a gap in r²SCAN was typically 45 to 65% narrower than HSE06's, which may itself be too wide."]}, "run_times": {"this_property": ["HSE06 single point with band energies (12 atoms, 80 k-points, bands at 9 k-points): 33 s on 16 vCPUs (Intel Xeon).", "r²SCAN single point with independent-particle optics (12 atoms, 135 k-points, 107 bands, k·p interpolation between the k-points): 2.0 min on 4 vCPUs (Intel Xeon).", "r²SCAN single point with independent-particle optics (12 atoms, 135 k-points, 1 k-point for the optics, 28 empty bands): 44 s on 4 vCPUs (Intel Xeon).", "Together these used 20 vCPU-minutes."]}}